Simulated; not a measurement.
{"formula": "ZnSiO3", "space_group": "C2/c", "property": "point defect", "of": {"defect": "interstitial Si"}, "method": {"name": "HSE06 supercell at one k-point, with the atoms held where r²SCAN left them after a search in PBEsol, and corrected for its size", "program": "VASP 6.6.1, with our DFT code for the band gap and the permittivities, and pydefect 0.10.1 for the correction", "known_error": "This sort of defect wasn't checked systematically, but donors' levels deeper than 0.1 eV were 0.3 eV from measured ones on average, and anion vacancies' 0.5 eV."}, "notes": ["Charges from +4 to 0 were calculated, in a supercell of 80 atoms whose images lie 9.8 Å apart. There, at one mean-value k-point, away from Γ, VASP relaxed 19 defect structures with PBEsol, and then, with r²SCAN, the best at each charge that the defect held. A relaxation stops, often at its first step in the second functional, once it is predicted to gain under 4 meV more in the first or 8 meV in the second, and that gain is counted. One that runs out of steps may have up to 50 meV left. The size correction (after Kumagai and Oba) uses a static permittivity of 6.1 to 9.9 by axis.", "Only its likeliest places were calculated, so a lower one may have been missed. Only the nearest neighbours are listed, so longer bonds may be left out.", "The remaining notes are on the crystal's structure and ground state.", "The measured crystal that matches it was made under high pressure, and may be only metastable at normal pressure.", "The gap in r²SCAN is typically 20 to 30% too narrow, by our tests."], "caution": "Some of these results are doubtful; see the notes after them.", "values": {"host_band_gap_eV": 5.54, "stable_charges": null, "transition_levels": [{"charges": "+4/+2", "above_valence_band_eV": 3.08, "below_conduction_band_eV": 2.46}, {"charges": "+2/0", "above_valence_band_eV": null, "below_conduction_band_eV": null}]}, "structure": {"cell": {"a": 9.8, "b": 9.204, "c": 5.294, "beta": 111.72}, "sites": [["Zn", "4e", 0, 0.109, 0.25], ["Zn", "4e", 0, 0.766, 0.25], ["Si", "8f", 0.1976, 0.4154, 0.2334], ["O", "8f", 0.1207, 0.2606, 0.1253], ["O", "8f", 0.1231, 0.0865, 0.644], ["O", "8f", 0.1448, 0.4735, 0.4737]], "relaxed_in": "r²SCAN", "starting_structure": "a measured one from the Crystallography Open Database"}, "ground_state": {"method": "r²SCAN", "program": "our DFT code", "energy_above_hull_meV_per_atom": 28, "magnetic_order": "none"}, "notes_on_the_results": {"notes": ["VASP then ran HSE06 on five of the defect's structures and on the perfect cell, with the atoms held. Those are the states that were stable in r²SCAN or might become so, and the hybrid hasn't tested any other charge. The valence-band top is the perfect cell's highest level, moved by r²SCAN's step from its k-point to the true top, and the gap of 5.5 eV is HSE06's by our DFT code.", "As the Fermi level rises through the gap, the defect's charge seems to go from +4 to +2, then 0. (+4/+2) lies 3.08 eV above the valence-band top and 2.46 eV below the conduction-band bottom. It takes more than one electron at once (negative U), and there the charge +3 lies 0.77 eV higher. (+2/0) isn't settled: at a charge of +1, no state was found that holds its electron, but with a calculated band mass of 0.43 free-electron masses that would be bound too tightly for a hydrogen-like model. Whatever that state's energy, the charges +2 and 0 cross 4.27 eV above the valence-band top and 1.28 eV below the conduction-band bottom. The charge of 0 may not be stable at all, since the state at a charge of +1 may lie lower. No negative state was found to be stable in the gap.", "Counting from the valence-band top, the study from r²SCAN's energies, in the same gap, has (+4/+2) at 3.01 eV; (+2/0) unsettled at 4.24 eV.", "At a charge of +2, it has 4 O at 1.66 to 2.02 Å, and one Zn atom has moved 1.5 Å away from it. At a charge of 0, it has 2 O at 1.62 to 1.78 Å, and one O atom has moved 1.6 Å off its site. At a charge of +4, it has 4 O at 1.60 to 1.67 Å, and one Zn atom has moved 1.7 Å away from it.", "At a charge of +4 at least one starting structure didn't settle, or rearranged the whole cell, and is left out. No run was made at a negative charge, since the search stops where PBEsol shows no level of the defect's own for more electrons, so such a state isn't ruled out.", "These further numbers aren't settled. By HSE06's own states, at +4, +3, +2, +1 and 0, (+2/+1) lies 0.13 eV inside the conduction band.", "HSE06 often makes so wide a gap too narrow, by a few tenths of an eV or, in the widest, by over 2 eV, so levels may lie further from one edge or both than is given, and one just inside the true gap may be missed."]}, "run_times": {"this_property": ["Our DFT code, r²SCAN single point (20 atoms, 45 k-points): 14 s on 4 vCPUs (Intel Xeon Platinum 8259CL).", "Our DFT code, HSE06 single point with band energies (20 atoms, 24 k-points, bands at 1 k-point): 40 s on 16 vCPUs (AMD EPYC).", "Our DFT code, r²SCAN single point with band energies (20 atoms, 90 k-points, bands at 4 k-points): 15 s on 4 vCPUs (AMD EPYC).", "Our DFT code, r²SCAN DFPT Γ-point phonons, permittivity and Born charges with their ground state (20 atoms, 45 k-points, further k-points of its own for the field's response): 4 s on one H100 GPU.", "pydefect, finite-size charge corrections, 22 runs: 2 to 4 s each on 4 vCPUs (AMD EPYC), summing to 52 s.", "Its runs, timed or not, include those on the perfect crystal, and the semilocal search for the defect's structures."]}}